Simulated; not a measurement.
{"formula": "NbSe2", "space_group": "P6_3/mmc", "property": "thermal expansion", "method": {"name": "the quasi-harmonic approximation to first order (Grüneisen's relation), by finite displacements in r²SCAN+rVV10", "program": "The DFT code for the forces and stresses, with our own scripts for the phonons and their sums", "known_error": "In our test of r²SCAN+rVV10 on four simple layered crystals, none of them a halide, a metal or a magnet, the mean coefficient was up to 15% from the measured one, and an axis's up to a third."}, "notes": ["The phonons are frozen waves at the 4 distinct wavevectors of a superlattice 13.0 Å across, in supercells of up to 24 atoms, with the crystal pulled and pushed by up to 0.8%. The modes that bend and part the layers lie in a small part of the zone, so our own scripts interpolate the force constants to a dense mesh, leaving out the long-range field of any polar mode.", "The modes and the stiffness are kept as at 0 K, so above 300 K a real crystal's coefficient usually rises further than these do.", "The full quasi-harmonic approximation, which lets the crystal soften as it swells, is no surer than the first order. Here the full approximation takes each frequency as a straight line in the strain. In our test on seven cubic crystals, a fifth to a third of its rise over the first-order value came from that simplification.", "The listed modes are at the volume of 0 K, and their Grüneisen parameters are for pressure from all sides. A single mode's is less sure than a group's, above all at a low frequency.", "In a metal the axes are much less sure than their mean.", "Left out are defects, melting and other changes of phase, and any anharmonicity beyond the modes' shift with strain.", "The spins are held in their order of 0 K at every temperature, so the change of volume as that order is lost, as in Invar, is left out too, as is their heat capacity.", "Heat's excitation of an ion's low-lying d or f levels isn't calculated, so where such levels are unequally filled the axes can be far off.", "In our test of r²SCAN on magnetic metals, the mean coefficient was 1% too high for Fe, 18% too high for Co, 19% too low for Ni (against values from memory), and 2.4 times the measured one for Cr, which is near its Néel point.", "A mean coefficient is over the directions, and at one temperature unless a range is named. The bulk moduli are Reuss's bound. Those at 0 and 300 K are the static lattice's at those temperatures' volumes, so they have only the softening that comes from swelling. The modes are grouped by frequency, and their Grüneisen parameters are weighted by heat capacity. Those, the thermal pressures and any compliances are at the volume of 0 K with zero-point motion, and the mean coefficient is the thermal pressure over three times the modulus there.", "Wavevectors q are in the reciprocal axes of the conventional cell.", "The remaining notes are on the crystal's structure and ground state.", "r²SCAN+rVV10 can give a metal moments that are too large, or that the real one lacks, and can choose the wrong order."], "caution": "The crystal's structure or ground state is in some doubt; see the notes after the results.", "structure": {"cell": {"a": 3.472, "c": 12.994}, "sites": [["Nb", "2c", "1/3", "2/3", 0.25], ["Se", "4f", "1/3", "2/3", 0.6216]], "relaxed_in": "r²SCAN+rVV10", "starting_structure": "a calculated one from the Materials Project"}, "values": {"mean_linear_expansion_at_300_K_1e-6_per_K": 8.8, "expansion_by_axis_at_300_K_1e-6_per_K": {"a": 7.2, "b": 7.2, "c": 12.2}, "thermal_pressure_by_axis_at_300_K_MPa_per_K": {"a": 1.5, "b": 1.5, "c": 0.68}, "compliances_at_0_K_per_TPa": {"S11 + S12": 5.19, "S13": -0.98, "S33": 22.4}, "mean_linear_expansion_by_temperature_1e-6_per_K": {"100 K": 6.6, "200 K": 8.4, "300 K": 8.8, "400 K": 9.0, "500 K": 9.0, "700 K": 8.9, "1000 K": 8.6, "1300 K": 8.4}, "mean_linear_expansion_from_300_to_1000_K_1e-6_per_K": 8.9, "fully_quasi_harmonic_expansion_at_300_K_1e-6_per_K": 9.4, "electrons_part_of_expansion_1e-6_per_K": -0.3, "mean_gruneisen_parameter_at_300_K": 0.53, "mean_frequency_by_third_of_the_modes_cm-1": {"lowest": 100, "middle": 175, "highest": 248}, "gruneisen_parameter_by_third_of_the_modes": {"lowest": 0.8, "middle": 0.5, "highest": 0.4}, "part_of_mean_expansion_by_third_of_the_modes_1e-6_per_K": {"lowest": 4.6, "middle": 2.6, "highest": 2.0}, "thermal_pressure_at_300_K_MPa_per_K": 0.92, "zero_point_swelling_percent_of_volume": 0.29, "volume_at_300_K_Å3_per_atom": 22.81, "density_at_300_K_g_per_cm3": 6.09, "static_bulk_modulus_GPa": 36, "bulk_modulus_at_0_K_GPa": 35, "bulk_modulus_at_300_K_GPa": 33, "heat_capacity_at_constant_pressure_at_300_K_J_per_K_mol_atoms": 23.7, "specific_heat_at_300_K_J_per_g_K": 0.284, "electrons_part_of_heat_capacity_J_per_K_mol_atoms": 0.2, "calculated_wavevectors": [{"at": "Γ", "modes_as_cm-1_and_gruneisen_parameter": [[21, 5.5], [21, 5.5], [46, 7.6], [130, 0.4], [130, 0.4], [133, 0.7], [133, 0.7], [224, 0.2], [230, 0.55], [237, 0.31], [237, 0.31], [238, 0.38], [238, 0.38], [293, 0.2], [300, 0.41]]}, {"at": "q = (1/4, 0, 0)", "modes_as_cm-1_and_gruneisen_parameter": [[56, 1.2], [61, 2.5], [73, 0.3], [76, 0.8], [116, 0.1], [118, 0.4], [145, 0.4], [147, 0.6], [165, 0.5], [168, 0.7], [198, 0.31], [199, 0.32], [234, 0.28], [235, 0.32], [260, 0.28], [262, 0.37], [266, 0.34], [270, 0.4]]}, {"at": "M", "modes_as_cm-1_and_gruneisen_parameter": [[102, 0.2], [104, 0.6], [105, 0.7], [108, 0.8], [149, -0.3], [153, 0.0], [156, 0.5], [158, 0.6], [180, 0.49], [184, 0.76], [194, 0.4], [197, 0.57], [227, 0.34], [227, 0.34], [236, 0.46], [236, 0.55], [273, 0.32], [274, 0.38]]}, {"at": "q = (1/4, 1/4, 0)", "modes_as_cm-1_and_gruneisen_parameter": [[98, 0.7], [100, 0.8], [122, 0.2], [124, 0.4], [135, -0.2], [140, 0.2], [169, 0.5], [172, 0.66], [179, 0.46], [183, 0.75], [185, 0.37], [187, 0.5], [227, 0.38], [227, 0.37], [230, 0.53], [230, 0.46], [267, 0.36], [269, 0.42]]}]}, "measured": ["Measured: bulk modulus 41 GPa.", "Measured: density 6480 kg/m³.", "Measured: density 6.3 g/cm³.", "Measured: density 6.3 g/cm³ (hexagonal, 298 K).", "Measured: heat capacity 73.52 J/(mol K) (298.15 K).", "Measured: heat capacity 24.507 J/(K·mol of atoms) (298.15 K).", "Measured: volume 21.44 Å³/atom (diffraction)."], "ground_state": {"method": "r²SCAN+rVV10", "program": "dft", "energy_above_hull_meV_per_atom": 0, "magnetic_order": "ferromagnetic", "kind_of_order_is_decided_in_this_method": false}, "notes_on_the_results": {"notes": ["As a check, a set that samples the zone more coarsely (the 3 distinct wavevectors of a superlattice 10.4 Å across, in supercells of up to 18 atoms) gives a mean coefficient of 8.8 × 10⁻⁶/K and a mean Grüneisen parameter of 0.53, both at 300 K. Along an axis the two sets' coefficients differ by up to 0.5 × 10⁻⁶/K.", "In the coarser set of wavevectors, the Grüneisen parameters of the groups of modes differ by up to 0.01, and their mean frequencies by up to 1%.", "Modes with a negative Grüneisen parameter cancel 1% of what the rest adds to the mean coefficient. In the coarser set that share is 1%.", "In DFT the crystal has no imaginary mode at the wavevectors that were calculated for these numbers, at the volume that it has at rest. The electrons are smeared by 0.25 eV, which can hide an instability that comes from states near the Fermi level. The crystal is stable throughout the zone in the learned potentials PET-OMAD and PET-MAD, on structures that the potentials relaxed and DFT didn't.", "A separate calculation of its harmonic spectrum, by frozen waves, found no imaginary mode at its own wavevectors.", "The remaining notes are on the crystal's structure and ground state.", "The magnetic order is undecided, since the lowest states are too close to rank with confidence."]}, "run_times": {"this_property": ["The learned potential PET-OMat, relaxation (6 atoms): 15 s on 4 vCPUs (AMD EPYC).", "The learned potential PET-OMAD, relaxation, and quasi-harmonic phonons in supercells (6-atom unit cell): 94 s on 4 vCPUs (AMD EPYC).", "The learned potential PET-MAD, relaxation, and quasi-harmonic phonons in supercells (6-atom unit cell): 2.0 min on 4 vCPUs (AMD EPYC).", "r²SCAN+rVV10 single point, 12 runs (6 atoms, 784 k-points, spin-polarised): 25 to 31 s each on 4 vCPUs (AMD EPYC), summing to 5.5 min.", "r²SCAN+rVV10 single point, 84 runs (spin-polarised): from 12 s (6 atoms, 240 k-points) to 83 s (24 atoms, 60 k-points) on 16 vCPUs (AMD EPYC), summing to 63 min.", "Together these used 17 vCPU-hours."]}}